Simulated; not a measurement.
{"step": "SiCl2* → SiCl* + Cl*", "face": "C54-TiSi₂(131)", "about": "Part of a network of reactions for the thermal atomic layer deposition of TiSi2 on itself. The slab was cut from the crystal at rev-vdW-DF2's lattice (a = 4.805, b = 8.267, c = 8.541 Å), and is 7.5 Å thick, with its lowest 50% of atoms held and Si and Ti outermost. In rev-vdW-DF2 its surface energy is 10% above that of the lowest face that was tried, (111), at chemical potentials midway between those of the film's equilibria with its two neighbouring solids. In rev-vdW-DF2's tests of this slab with Cl, CO and an adatom, a finer k-mesh than the energies' moved an energy of adsorption by up to 0.01 eV (0.8%), a wider cell (where the site was the same) by 0.008 eV (0.5%), and more held layers by 0.01 eV (0.7%), where the percentages are of those energies' mean size. By rev-vdW-DF2's static energies this ending would take up more Si even at the film's Si-poor limit, so a lone fragment here binds to a face that would probably be partly covered. The film is taken to be this form of the crystal, though it may grow in another, or be amorphous.", "method": "Plane-wave PAW DFT in our DFT code. rev-vdW-DF2 made the structures and vibrations, from starts that learned potentials proposed, and r²SCAN+rVV10, optB88-vdW and RPBE are single points on those structures. optB88-vdW is close kin to rev-vdW-DF2, so their agreement shows little, and RPBE has no dispersion, so it binds large fragments too weakly. A star marks what is adsorbed. Each fragment is alone in its cell on a clean face, where a film that grows is crowded and rough. Energies are electronic, with no zero-point energy unless they say so. The slab is Ti24Si48, with its lowest 36 atoms held, in a cell of 1.11 nm² by 22.5 Å, with a dipole correction. Its k-mesh is 2×2 shifted for structures and 3×3 shifted for energies, which are extrapolated from a Gaussian smearing of 0.2 eV. Each energy had a search for lower electronic states. rev-vdW-DF2's also tested for a magnet, and the other methods have spin only where it found one. Wavenumbers are with the slab held still, so by the reduced mass the stretch of a bond to one of its atoms is too low, by up to about half where that atom is much the lighter. Reactants and products are each at their lowest found, and apart, from runs that aren't among those timed here. Free molecules and solids were relaxed in rev-vdW-DF2 too, in cells and meshes of their own, and each method has one cutoff for them and the slab. Atoms count as bonded within 1.22 times the sum of their covalent radii plus 0.1 Å, and hollows of different stacking aren't told apart.", "search": "The learned potential PET-MAD began 18 scans and 40 guesses with the bonds half made, and refined the lowest, which it also tried at 24 other places. Another learned potential climbed from 32 copies of the lowest tops. DFT tried 3 of the lowest paths, and a lower one may exist. Moves between sites and conformers are taken to be faster than the step. One calculator jumped between all these structures, which is the likely cause of any warning on its trajectory's energy.", "known_errors": ["Against 15 barriers of small molecules on Ru, Rh, Ir and NiAl, derived from measurements (three are those of functionals that match molecular beams, one of them RPBE), the mean absolute error was 0.41 eV (46% of the mean size) in rev-vdW-DF2, 0.50 (55%) in r²SCAN+rVV10, 0.35 (39%) in optB88-vdW and 0.16 (18%) in RPBE. On average rev-vdW-DF2 put the 7 from the gas 0.56 eV (77%) too low, the 5 splittings on the surface 0.29 eV (31%) too low and the 3 recombinations 0.28 eV (22%) too high. In rev-vdW-DF2, 29 differences between them of over 0.2 eV (0.87 on average) were 58% off, and 86% had the right sign. So rev-vdW-DF2 missed our pass mark (0.2 eV and 25%, with differences under 50% off and 85% right in sign). RPBE met it. Trends between faces are barely tested. No measured case had a halogen, a precursor or a large ligand, or was on Mo or a silicide.", "A random 162 steps were searched again on PET-MAD alone, about three times as hard and from another seed. In rev-vdW-DF2 its top was over 0.1 eV lower (about 14% of a typical barrier) in 24, and that much higher in 11. Only 10 of the lower ones were converged saddles that lead to the products, and those were at most 0.5 eV lower.", "As a test of the program alone, VASP made r²SCAN+rVV10 single points on the same structures for 1099 steps of smaller fragments without spin. Its barriers differed from our DFT code's by a mean 0.004 eV (0.6% of their mean size), and by at most 0.03."], "outcome": "The top is a saddle that was converged on DFT's forces, with a negative curvature along its mode. DFT relaxations from its two sides gave the structures before and after it. Those could stop at 0.05 eV/Å, so either may be a shelf and no true minimum.", "top_above_the_reactants_eV": {"rev-vdW-DF2": 0.01, "r²SCAN+rVV10": 0.02, "optB88-vdW": 0.01, "RPBE": 0.01, "range": "0.01 eV, of values near zero (0.01 eV without RPBE)"}, "top_above_the_free_molecule_eV": {"rev-vdW-DF2": -3.41, "r²SCAN+rVV10": -3.84, "optB88-vdW": -3.33, "RPBE": -2.52, "range": "1.32 eV, 40% of their mean size (0.51 eV without RPBE)", "signs": "agree"}, "reaction_energy_eV": {"rev-vdW-DF2": -0.21, "r²SCAN+rVV10": -0.21, "optB88-vdW": -0.27, "RPBE": -0.42, "range": "0.21 eV, 76% of their mean size (0.06 eV without RPBE)", "signs": "agree"}, "rates": {"about": "By transition-state theory, at kT/h over the highest in free energy of the top and the two sides, with no tunnelling, diffusion or count of equivalent paths. Where two fragments meet, a constant is per site, and is to be multiplied by both coverages. The adsorbate's atoms vibrate harmonically on a rigid slab, with imaginary modes and those under 50 cm⁻¹ raised to that, which understates the entropy of what is loosely bound.", "°C": [200, 300, 400], "forward": {"rev-vdW-DF2_zero_point_change_to_the_top_eV": 0.0, "rev-vdW-DF2_prefactor_over_the_top_at_300_°C_per_s": "2.3e+12", "log10_rate_constant_per_s": {"rev-vdW-DF2": [12.2, 12.3, 12.3], "r²SCAN+rVV10": [12.1, 12.2, 12.2], "optB88-vdW": [12.3, 12.3, 12.4], "RPBE": [12.3, 12.3, 12.3], "range": [0.2, 0.1, 0.2], "range_without_RPBE": [0.2, 0.1, 0.2]}}, "backward": {"rev-vdW-DF2_zero_point_change_to_the_top_eV": 0.0, "rev-vdW-DF2_prefactor_over_the_top_at_300_°C_per_s": "5.0e+11", "log10_rate_constant_per_s": {"rev-vdW-DF2": [9.3, 9.7, 10.0], "r²SCAN+rVV10": [9.2, 9.7, 10.0], "optB88-vdW": [8.8, 9.3, 9.7], "RPBE": [7.2, 8.0, 8.5], "range": [2.1, 1.7, 1.5], "range_without_RPBE": [0.5, 0.4, 0.3]}}, "from_the_gas": {"about": "Of an ideal gas that is trapped at every collision, and then either leaves or takes this step, on 15 sites a nm².", "collisions_per_site_and_s_at_10_Pa": [8100.0, 7400.0, 6800.0], "log10_chance_per_collision": {"rev-vdW-DF2": [0.0, 0.0, 0.0], "r²SCAN+rVV10": [0.0, 0.0, 0.0], "optB88-vdW": [0.0, 0.0, 0.0], "RPBE": [0.0, 0.0, 0.0], "range": [0.0, 0.0, 0.0], "range_without_RPBE": [0.0, 0.0, 0.0]}}}, "in_rev-vdW-DF2": {"apart": {"SiCl2*": "Cl to 1 Ti (×2); Si to 3 Si and 2 Ti", "Cl*": "Cl to 1 Ti", "SiCl*": "Si to 3 Si and 2 Ti"}, "along_the_path": {"before": {"eV_against_the_top_on_the_structures_mesh": -0.01, "parting_Si2–Cl3_Å": 2.35, "bonded": "Cl to 1 Ti (×2); Si to 3 Si and 2 Ti"}, "top": {"eV_against_the_top_on_the_structures_mesh": 0.0, "parting_Si2–Cl3_Å": 2.56, "bonded": "Cl to 1 Ti (×2); Si to 3 Si and 2 Ti"}, "after": {"eV_against_the_top_on_the_structures_mesh": -0.04, "parting_Si2–Cl3_Å": 3.14, "bonded": "Cl to 1 Ti (×2); Si to 3 Si and 2 Ti"}}, "at_the_top": {"bonds_to_the_slab_Å": {"Cl1–Ti(s)": [2.65], "Si2–Si(s)": [2.33, 2.36, 2.48], "Si2–Ti(s)": [2.73, 2.77], "Cl3–Ti(s)": [2.38]}, "own_bonds_Å": {"Cl1–Si2": 2.19, "Si2–Cl3": 2.56}, "bader_charge_e": -0.87, "bader_charges_e": {"Cl1": -0.7, "Si2": 0.45, "Cl3": -0.61}, "work_function_eV": {"clean": 4.38, "with_it": 4.77}, "d_band_centre_of_the_bonded_atoms_when_clean_eV": 0.95, "largest_move_of_a_slab_atom_Å": 0.2, "wavenumbers_cm-1": "41i 74 80 129 187 208 273 306 422", "structure_Å": "Cl1 0.00 0.00 2.47; Si2 0.72 1.42 0.96; Cl3 2.76 2.01 2.40; Ti(s) -0.41 -0.88 0.01; Si(s) 1.81 0.19 -0.73; Si(s) -1.19 1.46 -0.62; Si(s) 0.56 3.52 -0.02; Ti(s) 3.21 2.23 0.07"}}, "notes": ["No barrier was sought between the gas and its adsorbed state."], "run_times": ["a search for a fragment's poses with the learned potential PET-MAD (75 atoms): 389 s on 16 vCPUs (AMD EPYC).", "a search for a step's saddles with the learned potential PET-MAD (75 atoms): 406 s on 16 vCPUs (Intel Xeon).", "rev-vdW-DF2 search for a saddle and its ends in our DFT code, with the learned potential PET-MAD choosing the steps, 2 runs (75 atoms): 266 to 289 s each on 16 vCPUs (AMD EPYC, Intel Xeon).", "rev-vdW-DF2 relaxation of a slab in our DFT code (72 atoms): 31 s on 16 vCPUs (AMD EPYC).", "rev-vdW-DF2 single point on a slab in our DFT code, with a search for lower electronic states, 3 runs (72 to 75 atoms): 17 to 180 s each on 16 vCPUs (AMD EPYC, Intel Xeon).", "r²SCAN+rVV10 single point on a slab in our DFT code, with a search for lower electronic states, 2 runs (72 to 75 atoms): 97 to 104 s each on 16 vCPUs (AMD EPYC).", "optB88-vdW single point on a slab in our DFT code, with a search for lower electronic states, 2 runs (72 to 75 atoms): 41 to 63 s each on 16 vCPUs (AMD EPYC, Intel Xeon).", "RPBE single point on a slab in our DFT code, with a search for lower electronic states, 2 runs (72 to 75 atoms): 38 to 54 s each on 16 vCPUs (Intel Xeon).", "searches for saddles and their ends with a learned potential, and not DFT (75 atoms): 17 s on one shared H100.", "rev-vdW-DF2 force constants of an adsorbate by finite differences in our DFT code (75 atoms): 329 s on 16 vCPUs (Intel Xeon)."]}